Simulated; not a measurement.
{"formula": "Na2YNpSe4", "space_group": "P2/m", "property": "effective masses", "method": {"name": "r²SCAN+rVV10 without spin–orbit coupling or phonons, as the bare bands' conductivity masses, averaged over each edge's carriers at 300 K", "program": "The DFT code and BoltzTraP2 26.3.1", "known_error": "We have no test on magnets or on f bands, whose masses depend strongly on the functional."}, "notes": ["A carrier's mass is the harmonic mean over directions.", "The distance to the next band is the least at one k-point, among the states within 0.1 eV of the edge.", "The moments are held in their order, which a real crystal may have lost at 300 K. Another order, even of nearly the same energy, can halve or double a heavy mass.", "Values are capped at 50 mₑ. A heavier mass is only rough, and the interpolation's noise can make it far too light.", "In reality an actinide's 5f bands are much changed by spin–orbit coupling and by correlation, which are left out, so the figures for any edge that is made of them are only a rough guide.", "The remaining notes are on the crystal's structure and ground state.", "A partly filled 5f shell has several states in r²SCAN, and a calculation can end in one that is up to 0.1 eV per atom above the lowest, with another gap and another ranking of the magnetic orders.", "The ground state's moments on neptunium are the spins alone, without the orbital moments that spin–orbit coupling brings. The real moments on neptunium, and their order, may be quite different, or they may vanish.", "r²SCAN puts the filled 5f levels of neptunium too high and the empty ones too low, so the real gap may be much wider than r²SCAN's.", "With spin–orbit coupling a gap in r²SCAN+rVV10 is usually too narrow, so it needn't be nearer the real one than the gap without.", "r²SCAN+rVV10 can choose the wrong magnetic order, or give one to a crystal that really has none."], "caution": "Some of these results are doubtful; see the notes after them.", "values": {"electron_mass_mₑ": 0.48, "electron_masses_by_direction_mₑ": {"along b": 0.26, "at 4° from [101]": 0.59, "at 4° from [10−1]": 1.6}, "electron_density_of_states_mass_mₑ": 0.85, "effective_density_of_conduction_states_at_300_K_per_cm3": 2e+19, "distance_to_the_next_conduction_band_of_its_spin_eV": 0.01, "hole_mass_mₑ": 0.76, "hole_masses_by_direction_mₑ": {"along b": 0.25, "at 15° from the normal to the bc plane": "over 50", "at 15° from c": "over 50"}, "hole_density_of_states_mass_mₑ": 3.6, "effective_density_of_valence_states_at_300_K_per_cm3": 1.7e+20, "distance_to_the_next_valence_band_of_its_spin_eV": 0.32}, "structure": {"cell": {"a": 7.244, "b": 4.177, "c": 7.26, "beta": 109.43}, "sites": [["Na", "1a", 0, 0, 0], ["Na", "1e", 0.5, 0.5, 0], ["Y", "1f", 0, 0.5, 0.5], ["Np", "1g", 0.5, 0, 0.5], ["Se", "2m", 0.2391, 0, 0.7345], ["Se", "2n", 0.248, 0.5, 0.2632]], "relaxed_in": "r²SCAN+rVV10", "starting_structure": "a calculated one from the Alexandria database"}, "ground_state": {"method": "r²SCAN+rVV10", "program": "dft", "energy_above_hull_meV_per_atom": 3, "magnetic_order": "antiferromagnetic", "kind_of_order_is_decided_in_this_method": false}, "notes_on_the_results": {"notes": ["Holes: 0.25 mₑ along b, 73 at 15° from the normal to the bc plane and 200 at 15° from c, with a harmonic mean of 0.76. Their density-of-states mass, with all bands and valleys, is 3.56 mₑ. At the edge's own wavevector, the next band of its spin lies 0.46 eV lower. Among the states within 0.1 eV of the edge, that vertical distance falls to about 0.32 eV.", "The gap of these bands, 0.76 eV, is well under HSE06's, 1.60, so a light band's mass is probably too light.", "The magnetic cell is twice as large as the crystal's primitive cell. That folds the bands, so the next band can be the same one, brought from another wavevector."]}, "run_times": {"this_property": ["r²SCAN+rVV10 single point with band energies, 6 runs (16 atoms, 112 k-points, spin-polarised): from 5.4 min (bands at 42 k-points) to 8.5 min (bands at 255 k-points) on 16 vCPUs (Intel Xeon), summing to 41 min.", "BoltzTraP2, band interpolation and Boltzmann transport (16 atoms, 8 bands, 702 irreducible k-points): 17 s on 4 vCPUs (AMD EPYC).", "Together these used 11 vCPU-hours."]}}